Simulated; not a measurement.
{"formula": "MnPd", "space_group": "P4/mmm", "property": "dilute substitutional solute", "of": {"solute": "Sn"}, "method": {"name": "r²SCAN supercell, relaxed in a fixed cell and corrected for its strain", "program": "dft", "known_error": "In pure non-magnetic metals, plain r²SCAN missed 22 measured heats of solution by 0.13 eV on average and up to 0.5, 32 changes of volume by 0.6 Å³ and up to 3.8, with transition metals' the worst, and 18 bindings with a vacancy by 0.07 eV and up to 0.2, and all three heats at saturation were 0.3 to 0.7 eV too high; no compound was checked; no magnet was checked in this functional."}, "notes": ["One atom of Sn took the place of one of Mn or Pd in an antiferromagnetic supercell of 64 atoms that repeats every 10.8 Å, and the atoms were relaxed in the fixed cell. Each of two unlike sites was calculated.", "The remaining notes are on the crystal's structure and ground state.", "r²SCAN can give a metal moments that are too large, or that the real one lacks, and can choose the wrong order.", "r²SCAN's large moments on Mn made several metals' volumes over 5% too large in our tests."], "caution": "The crystal's structure or ground state is in some doubt; see the notes after the results.", "values": {"replaces": "Mn", "heat_of_solution_from_its_element_eV": 0.08, "chemical_potential_of_the_replaced_atom_for_that_heat_from_its_element_eV": -0.74, "heat_of_solution_at_saturation_eV": 0.75, "change_of_volume_Å3_per_solute_atom": 7.7}, "structure": {"cell": {"a": 2.847, "c": 3.626}, "sites": [["Mn", "1a", 0, 0, 0], ["Pd", "1d", 0.5, 0.5, 0.5]], "relaxed_in": "r²SCAN", "starting_structure": "a calculated one from the Materials Project"}, "ground_state": {"method": "r²SCAN", "program": "dft", "energy_above_hull_meV_per_atom": 0, "magnetic_order": "antiferromagnetic"}, "notes_on_the_results": {"notes": ["Its heat of solution on Mn is 0.08 eV, counted from grey Sn (space group Fd-3m). That is for the growth of the host that favours the solute most, with a chemical potential, counted from the element at 0 K, of −0.74 eV for Mn, in equilibrium with solid Mn₇Pd₉ from the Materials Project. The heat would be 1.55 eV on Pd, in the growth that favours each. So those differences needn't be site preferences. The Sn prefers the site of Mn to that of Pd by 2.20 eV where the host is grown poorest in Mn, and the site of Mn to that of Pd by 0.73 eV where it is poorest in Pd. At saturation the heat on Mn is 0.75 eV, with chemical potentials, counted from the elements at 0 K, of −0.47 eV for Sn and −0.53 eV for Mn, in equilibrium with solid Pd₂MnSn from the Materials Project. The higher the heat at saturation, the less dissolves. r²SCAN puts grey tin about 0.1 eV too low beside the metal, which raises a heat that is counted from it.", "With the Sn on Mn, relaxing moves the nearest atoms: 8 Pd by 0.03 Å outwards; 4 Mn by 0.08 Å outwards. The Sn stays on the site, and as nearest neighbours has 8 Pd at 2.74 Å and 4 Mn at 2.92 Å. By the cell's stress and the host's bulk modulus, each atom of Sn would swell the crystal by 7.7 Å³, or 52% of a mean atom's volume. For the fixed cell's strain, 0.02 eV has been taken off its energy there. The Sn itself has next to no moment. The cell has a net moment of 5.37 μB.", "On Pd the Sn would change the volume by +10.7 Å³, and has 8 Mn at 2.79 Å and 4 Pd at 2.85 Å.", "No site between the atoms was calculated. Each cell was relaxed again after the Sn had been pushed 0.3 Å off its place, so that no symmetry could hold it. That gained no more than 0.02 eV. A lower form may still have been missed. Zero-point motion and the entropy of vibrations are left out.", "The remaining notes are on the crystal's structure and ground state.", "The crystal's relaxation began in space group Pm-3m with 2 atoms in the primitive cell, and didn't keep that symmetry.", "Against the structure on which the magnetic orders were first compared, the lowest one's relaxation strains the crystal by up to 15.3%."]}, "run_times": {"this_property": ["Choice of a supercell: 4 s on 16 vCPUs (AMD EPYC).", "r²SCAN single point (4 atoms, 2,304 k-points, spin-polarised): 18 s on 4 vCPUs (AMD EPYC).", "r²SCAN single point, 2 runs (4 atoms, 2,304 k-points, spin-polarised): 16 to 17 s each on 4 vCPUs (AMD EPYC).", "r²SCAN single point, 2 runs (64 atoms, 144 k-points, spin-polarised): 2.2 to 2.8 min each on 16 vCPUs (AMD EPYC).", "r²SCAN relaxation in a fixed cell, 6 runs (64 atoms, 16 k-points, spin-polarised): from 40 s (4 steps) to 3.1 min (5 steps) on 16 vCPUs, summing to 8.9 min.", "Together these used 3.8 vCPU-hours.", "Its runs, timed or not, include those on the perfect crystal, but not any shared ones behind its elements' energies and its competing phases."]}}